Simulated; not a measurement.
{"formula": "Li2SiO3", "space_group": "Cmc2_1", "property": "relaxed structure and ground state", "method": {"name": "HSEsol", "program": "dft", "in_general": "The crystal is relaxed with density functional theory in a plane-wave PAW code, using HSEsol, a hybrid of PBEsol with a quarter of exact exchange at short range, with spin. DFT starts from a learned potential's guess (PET-MAD or PET-OMat) where that lies near the starting structure, and from the starting structure too where the guess goes far. A few collinear magnetic orders are tried wherever a moment survives, and the relaxation keeps the starting symmetry unless such an order lowers it. All this is at 0 K, for perfectly ordered crystals, without zero-point energy, spin–orbit coupling, a Hubbard U or long-range dispersion forces. Here r²SCAN relaxes each crystal first and searches its magnetic orders. HSEsol then relaxes it again on a coarser k-mesh, and its energy is corrected to the usual mesh by the change that r²SCAN shows between the two. In HSE06, where we tested it, that leaves an error of about 2 meV per atom in an insulator, and up to 20 in a metal. Where both functionals give a crystal no moments and a gap of over 0.15 eV, and r²SCAN shows that the coarser mesh displaces its structure, that is corrected in the same way.", "caveats": ["HSEsol keeps HSE06's screening length, which HSE06's authors chose partly by its agreement with 13 solids' measured band gaps, and this crystal may have been among them."]}, "structure": {"cell": {"a": 9.31, "b": 5.336, "c": 4.628}, "sites": [["Li", "8b", 0.1745, 0.1559, 0], ["Si", "4a", 0, 0.328, 0.4963], ["O", "4a", 0, 0.3841, 0.8517], ["O", "8b", 0.1453, 0.1899, 0.4129]], "relaxed_in": "HSEsol", "starting_structure": "a measured one from the Crystallography Open Database", "before_relaxation": {"space_group": "Cmc2_1", "cell": {"a": 9.394, "b": 5.404, "c": 4.649}, "sites": [["Li", "8b", 0.1737, 0.1551, 0], ["Si", "4a", 0, 0.3297, 0.4936], ["O", "4a", 0, 0.3857, 0.8485], ["O", "8b", 0.1446, 0.1923, 0.4132]]}}, "values": {"volume_Å3_per_atom": 9.58, "density_g_per_cm3": 2.6, "formation_energy_eV_per_atom": -2.692, "band_gap_eV": 7.17, "least_direct_gap_eV": 7.51, "magnetic_order": "none"}, "measured": ["Measured at 298 K: a = 9.394 Å, b = 5.404 Å and c = 4.649 Å (Arima et al., Journal of the Ceramic Society of Japan, 2023; COD 1572506). The relaxed volume is 2.6% smaller. In the measured cell, the relaxed fractional coordinates put every atom within 0.02 Å of its measured place."], "notes_on_the_results": {"notes": ["Relaxed Li₂SiO₃: space group Cmc2_1, 12 atoms in the primitive cell, 9.58 Å³ per atom, 2.60 g/cm³", "Neighbours: Li has 4 O (2 at 1.91, 1 at 1.94 and 1 at 2.14 Å) [LiO₄ tetrahedron, uneven bonds, angles 99 to 120°; 1 more O at 2.74 Å]. Si has 4 O (2 at 1.59, 1 at 1.67 and 1 at 1.68 Å) [SiO₄ tetrahedron, angles 103 to 117°]. O1 has 2 Si at 1.67 and 1.68 Å (124° apart) and 2 Li at 2.14 Å. O2 has 1 Si at 1.59 Å and 3 Li (2 at 1.91 and 1 at 1.94 Å). The shortest Li–Li distance is 2.85 Å, Si–Si 2.95 Å and Li–Si 2.96 Å.", "Formation energy: −2.692 eV per atom, from bcc Li (space group Im-3m), Si (space group Fd-3m) and O₂ molecules.", "Magnetism: no moments.", "r²SCAN had relaxed the crystal to 9.75 Å³ per atom.", "Band gap (HSEsol): 7.17 eV, indirect, from the zone-boundary point k = (0, 0, 0.5) to Γ. The least direct gap is 7.51 eV, at Γ. On this structure r²SCAN's gap is 6.19 eV, and its least direct gap is 6.51 eV. Here k is in the reciprocal axes of the conventional cell."]}, "run_times": {"this_calculation": ["r²SCAN single point, 4 runs (12 atoms): from 3 s (36 k-points) to 43 s (96 k-points, spin-polarised) on 4 vCPUs (AMD EPYC), summing to 70 s.", "r²SCAN relaxation (12 atoms, 96 k-points, 5 steps): 34 s on 4 vCPUs (AMD EPYC).", "HSEsol relaxation (12 atoms, 36 k-points, 4 steps): 48 s on 16 vCPUs (Intel Xeon).", "r²SCAN single point with band energies, 3 runs (12 atoms, 96 k-points): from 6 s (bands at 15 k-points) to 13 s (bands at 115 k-points) on 4 vCPUs (AMD EPYC), summing to 25 s.", "HSEsol single point with band energies (12 atoms, 48 k-points, bands at 2 k-points): 27 s on 16 vCPUs (AMD EPYC).", "Together these used 29 vCPU-minutes."]}}